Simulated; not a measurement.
{"formula": "K3LiHf2S6", "space_group": "C2/m", "property": "spin–orbit splittings at the band edges", "method": {"name": "r²SCAN with spin–orbit coupling", "program": "dft", "known_error": "In our tests on 11 semiconductors with no atom heavier than tellurium, r²SCAN's split-off energies were typically 5% under the measured ones (in Carrier and Wei, arXiv:cond-mat/0403409), while its gaps are usually too narrow, and its spin splittings have had only one test against measurement (Sakano et al., arXiv:1205.3005)."}, "notes": ["The bands, and so the gap, were made self-consistent with spin–orbit coupling, with no atom moved.", "The crystal has an inversion, which with time reversal keeps every level twofold, so no band's spins are split.", "Coordinates of k are in the reciprocal axes of the conventional cell.", "The remaining notes are on the crystal's structure and ground state.", "The gap in r²SCAN is typically 20 to 30% too narrow, by our tests."], "values": {"r²SCAN_gap_without_the_coupling_eV": 2.46, "r²SCAN_gap_with_the_coupling_eV": 2.4, "valence_top_at": "Γ", "conduction_bottom_at": "zone-boundary point k = (0, 1, 0)", "valence_spin_splitting_meV": 0, "valence_spin_splitting_coefficient_α_eV_Å": 0, "conduction_spin_splitting_meV": 0, "conduction_spin_splitting_coefficient_α_eV_Å": 0}, "structure": {"cell": {"a": 6.633, "b": 11.504, "c": 7.565, "beta": 106.9}, "sites": [["K", "2a", 0, 0, 0], ["K", "4g", 0, 0.3415, 0], ["Li", "2d", 0, 0.5, 0.5], ["Hf", "4h", 0, 0.1675, 0.5], ["S", "4i", 0.212, 0, 0.6915], ["S", "8j", 0.2423, 0.3228, 0.6957]], "relaxed_in": "r²SCAN", "starting_structure": "a calculated one from the Alexandria database"}, "ground_state": {"method": "r²SCAN", "program": "dft", "energy_above_hull_meV_per_atom": 0, "magnetic_order": "none"}, "notes_on_the_results": {"notes": ["Without the coupling, neither edge is a threefold level that lies clear of the other bands, so no split-off energy is given."]}, "run_times": {"this_property": ["r²SCAN+SOC single point with band energies (12 atoms, 40 k-points, with a search for the band edges over many further k-points): 9 s on 16 vCPUs (AMD EPYC)."]}}